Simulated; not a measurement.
{"formula": "Y3Pd2AuIn3", "space_group": "P-62m", "property": "optical response and colour of a metal", "method": {"name": "r²SCAN", "program": "dft", "known_error": "In our tests on 21 metals, its reflectance near 633 nm missed the measured one by 4 percentage points in the median, but by 19 to 28 in copper, TiN and AuAl₂, and in an earlier test by 38 in VN."}, "notes": ["The spectrum is that of independent particles, without local fields or spin–orbit coupling. The free electrons' damping isn't calculated, but taken as 0.1 eV. The transitions between bands are smeared by 0.1 eV, and their lifetimes, which would smooth peaks and dips, are left out.", "A reflectance is a flat surface's at normal incidence, and the colour is that of its mirror reflection in daylight. They and ε are means over polarisations. The film is free-standing and has that mean ε, and the sunlight is AM1.5G. The sphere is far smaller than the wavelength, and a value for a range is a mean over photon energy. The dip is the lowest clear local minimum from 390 to 750 nm, and its place is only rough.", "The lowest plasmon is taken as the first energy at which ε₁ rises through zero with an ε₂ under 2, or under 5 if that zero is sharp. The strongest peak of energy loss can lie far higher. Over 8 eV ε₁ often grazes zero, so the plasmon can be many eV wide, and another zero could have counted. Its energy hasn't been tested against measurement."], "structure": {"cell": {"a": 7.784, "c": 3.794}, "sites": [["Y", "3f", 0.4046, 0, 0], ["Pd", "2d", "1/3", "2/3", 0.5], ["Au", "1a", 0, 0, 0], ["In", "3g", 0.7301, 0, 0.5]], "relaxed_in": "r²SCAN", "starting_structure": "a calculated one from the Open Quantum Materials Database"}, "values": {"unscreened_plasma_energy_of_free_electrons_eV": 3.66, "least_unscreened_plasma_energy_over_polarisations_eV": 2.79, "polarisation_of_plasmon_and_onset": "along c", "lowest_plasmon_eV": 11.93, "interband_onset_eV": null, "reflectance_percent": {"450 nm": 49, "550 nm": 56, "633 nm": 53, "650 nm": 52}, "permittivity_at_633_nm": {"ε1": 2.9, "ε2": 21}, "dip_in_reflectance": {"wavelength_nm": 410, "reflectance_percent": 44}, "interband_ε2": {"0.5 eV": 18, "0.75 eV": 15, "1 eV": 20, "1.25 eV": 35, "1.5 eV": 30, "2 eV": 22, "3 eV": 11, "5 eV": 6.6}, "colour_CIELAB": {"L*": 79, "a*": -3, "b*": 6, "C*": 7}, "sunlight_absorbed_by_an_opaque_piece_percent": 44, "daylight_through_a_10_nm_film_percent": 23, "width_of_hyperbolic_range_eV": 0.0, "absorption_of_a_small_sphere_in_water_um2_per_um3": {"400 to 700 nm": 16, "700 to 1350 nm": 4.7}, "mean_interband_ε2_from_800_to_2500_nm": 24}, "ground_state": {"method": "r²SCAN", "program": "dft", "energy_above_hull_meV_per_atom": 32, "magnetic_order": "none"}, "notes_on_the_results": {"notes": ["The free electrons' plasma energy is 3.66 eV (2.8 across c and 5.0 along c). The plasmon is given for light polarised along c, where the crystal conducts best. That polarisation's ε₁ first rises through zero at 0.99 eV, but with an ε₂ of 9.3 that is too damped to count as a plasmon. The lowest zero that is sharp, or has little loss, is the plasmon at 11.93 eV.", "Up to 8 eV, the mean ε₂ of the transitions between bands has a local peak of 39 at 1.3 eV. For light polarised along c, the ε₂ of the transitions between bands is already over 1 at 0.3 eV, the lowest energy that is looked at, so no onset is given. A clear window, in which it stays under 1 just above the plasmon, is looked for only where the plasmon lies under 5 eV.", "The absorption of a small sphere of it in water has no strong, clear peak between 0.5 and 5 eV, but rises to 82 μm² per μm³ by 5 eV. The sphere's plasmon needs ε₁ near −3.5 and a small ε₂.", "From 0.50 eV to 0.99 eV, ε₁ is negative for one polarisation and positive for another, and that is the widest of several such stretches. But to count as hyperbolic it has to be larger in size than ε₂ in both, and no such range is 0.05 eV wide. Within that stretch it comes nearest at 0.80 eV, where ε is 22 + 23i across c and −22 + 11i along c."]}, "run_times": {"this_property": ["r²SCAN single point with independent-particle optics (9 atoms, 432 k-points, 148 bands, k·p interpolation between the k-points): 2.1 min on 4 vCPUs (AMD EPYC)."]}}